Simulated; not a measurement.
{"formula": "Ni2GeSi", "space_group": "Pmc2_1", "property": "relaxed structure and formation energy", "method": {"name": "r²SCAN", "program": "dft", "known_error": "On alloys and other crystals with few anions or none in our tests, it missed measured formation enthalpies by 0.05 eV per atom and volumes by 1.5% on average. Its competing phases and elements may have used one too. Put on one zero, their energies agreed within 0.13 meV per atom in nine of ten, but about one magnetic run in fifty ended in another state."}, "notes": ["A learned potential took the relaxation's first steps, and DFT finished it. No distortion of lower symmetry was looked for, except any that an order of spins or orbitals brings, so the crystal may be unstable against one.", "The hull is built from a list of measured and predicted phases of these elements, in the same method. Most of those were relaxed by a learned potential and then loosely by DFT, which in a few left the potential's cell as it was.", "In our tests the cohesive energies of 22 transition metals missed by 0.4 eV per atom on average, and a compound carries its elements' errors in proportion.", "The states at the Fermi level are averaged over about 0.1 eV.", "A label such as Ni1 counts that element's sites, in the structure's order.", "The formation energy is relative to ferromagnetic fcc Ni, diamond Ge and diamond Si."], "values": {"formation_energy_eV_per_atom": -0.35, "energy_above_hull_meV_per_atom": 47, "cohesive_energy_eV_per_atom": 4.81, "band_gap_eV": 0.0, "states_at_fermi_level_per_eV_per_atom": 0.27, "unenhanced_sommerfeld_coefficient_mJ_per_K2_per_mol_of_atoms": 0.63, "density_g_per_cm3": 7.19, "volume_Å3_per_atom": 12.6, "magnetic_order": "none", "dimensions_of_bonding": 3, "is_polar": true, "nearest_neighbours_Å": {"Ni–Si": 2.27, "Ni–Ge": 2.32}, "neighbours": {"Ni1": "2 Ge at 2.32 and 2.41 Å, 4 Si (2 at 2.35 and 2 at 2.40 Å) and 4 Ni (2 at 2.69 and 2 at 2.75 Å)", "Ni2": "2 Si at 2.27 and 2.47 Å, 4 Ge (2 at 2.35 and 2 at 2.43 Å) and 4 Ni (2 at 2.71 and 2 at 2.75 Å)", "Ge": "6 Ni at 2.32 to 2.43 Å and 2 Si at 2.74 Å", "Si": "6 Ni at 2.27 to 2.47 Å and 2 Ge at 2.74 Å"}, "shortest_distances_of_other_pairs_Å": {"Si–Si": 3.21, "Ge–Ge": 3.23}, "lowest_mixture_of_other_formulas": [{"formula": "Ni2Si", "space_group": "Pnma", "share_of_atoms": 0.75, "formation_energy_eV_per_atom": -0.529, "structure_is_from": "the Materials Project"}, {"formula": "Ge", "share_of_atoms": 0.25}], "energy_above_that_mixture_meV_per_atom": 47}, "structure": {"cell": {"a": 3.388, "b": 5.701, "c": 5.218}, "sites": [["Ni", "2a", 0, 0.057, 0], ["Ni", "2b", 0.5, 0.4369, 0.0117], ["Ge", "2a", 0, 0.3334, 0.3251], ["Si", "2b", 0.5, 0.1645, 0.6952]], "relaxed_in": "r²SCAN", "before_relaxation": {"source": "a calculated one from the Open Quantum Materials Database", "space_group": "Pmc2_1", "cell": {"a": 3.472, "b": 5.688, "c": 5.233}, "sites": [["Ni", "2a", 0, 0.0579, 0], ["Ni", "2b", 0.5, 0.4347, 0.0156], ["Ge", "2a", 0, 0.3386, 0.3287], ["Si", "2b", 0.5, 0.159, 0.697]]}}, "notes_on_the_results": {"notes": ["Another structure of this formula, one from OQMD in space group Pmn2_1, lies 11 meV per atom below the crystal. That structure has a formation energy of −0.361 eV per atom and 12.6 Å³ per atom, and is listed with 8 atoms in its primitive cell. On its own mesh of k-points, that structure's gap is zero in r²SCAN.", "No lower state came from starting with parallel spins."]}, "run_times": {"relaxation_and_ground_state": ["The learned potential PET-OMat, first guess at the structure, which DFT may not use (8 atoms): 8 s on 4 vCPUs (AMD EPYC).", "r²SCAN single point, 5 runs (8 atoms): from 9 s (320 k-points, light settings) to 19 s (320 k-points, spin-polarised, light settings) on 4 vCPUs (AMD EPYC), summing to 78 s.", "r²SCAN relaxation, 2 runs (8 atoms): 11 s (400 k-points, 7 steps) and 16 s (840 k-points, 5 steps) on 16 vCPUs (AMD EPYC).", "r²SCAN single point with band energies (8 atoms, 432 k-points, bands at 360 k-points): 13 s on 16 vCPUs (AMD EPYC).", "Together these used 16 vCPU-minutes."]}}